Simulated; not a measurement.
{"material": "amorphous Al₀.₇Zr₀.₃O₁N₀.₄₃ on GaN", "family": "amorphous insulators on GaN and silicon carbide", "design": {"channel": "GaN", "host": "Al", "guest": "Zr", "share": 0.3, "nitrogen": 0.3}, "what": "one cell of amorphous Al₀.₇Zr₀.₃O₁N₀.₄₃", "formula": "Al35Zr15N21O51", "method": "Quenched from the melt with the learned potential PET-MAD, which also gave the vibrations, and relaxed with its cell in r²SCAN (our DFT code). The gap with vibrations is from one snapshot, so its difference from the gap at rest is noisy. A gap is at Γ. It passes over one filled level for every 20 anions, and up to as many empty ones that are spread over fewer than ten atoms. The optical permittivity is from r²SCAN in VASP.", "check_against_measurements": {"summary": "Barriers for holes were compared with 18 photoemission values from three groups, mostly of simple oxides on GaN. A change of insulator within one group's values was 0.63 eV off, against 1.03 eV for predicting no change, but among the metal oxides alone it was hardly better than predicting no change. Barriers for electrons failed the same check (1.6 eV off, no better than no change), and oxynitrides, the interface's own dipole and the other properties are unchecked.", "properties": {"barrier for holes": {"bar": "missed, with an error in a change of 0.63 eV, where 0.5 was allowed and predicting no change gives 1.03", "least_change_taken_as_resolved": "0.65 eV"}}, "failed": {"barrier for electrons": "an error in a change of 1.63 eV, against a bar of 0.50 and 1.60 for predicting no change"}}, "known_limit": "Against 12 measured cases on GaN and SiC, ten of this method's conduction edges were within about 0.8 eV, as often high as low. MgO's was about 3 eV too low, and that of an oxide of Al and Ti 1.5 eV too high. So a change in the barrier for electrons between insulators was no better than predicting none.", "caveats": ["By our own rule, a cell is partly crystallised if its cations' strongest Bragg peak is over half a perfect crystal's. Glassy ones have 0.15 to 0.4 of it, and some lie between.", "The hybrid's gaps of these glasses can miss those of real films by about 2 eV either way. Silica's is 9.9 eV against a measured 8.9 (Afanas'ev and Stesmans, 2000), and MgO's barriers on GaN are 2.3 eV for holes and 0.1 for electrons, against a measured 1.2 and 2.8 (Supardan and colleagues, 2019)."], "quench_ps": 13.8, "partly_crystallised": false, "density_g_cm3": 3.834, "optical_permittivity_zz": 3.916, "gap_ev": {"r2scan": 3.644, "hse06": 4.413, "dielectric_dependent_pbe0": 5.214, "dielectric_dependent_pbe0_with_vibrations": 5.045}, "cations": {"Al": {"anions_around": 4.371, "median_bond_angstrom": 1.835}, "Zr": {"anions_around": 6.4, "median_bond_angstrom": 2.172}}, "largest_force_left_ev_angstrom": 0.019, "structure_from_learned_potential": {"lattice_angstrom": [[11.417, 0.0, 0.0], [0.0, 11.417, 0.0], [0.0, 0.0, 11.417]], "sites_fractional": [["Al", 0.4585, 0.3884, 0.4308], ["Al", 0.1508, 0.9325, 0.7673], ["O", 0.4279, 0.9038, 0.2861], ["Al", 0.7637, 0.8822, 0.4546], ["N", 0.8658, 0.0708, 0.0301], ["N", 0.1965, 0.067, 0.6788], ["N", 0.4777, 0.6635, 0.3461], ["Al", 0.3492, 0.7134, 0.7362], ["Zr", 0.8119, 0.1983, 0.6603], ["N", 0.0109, 0.2105, 0.608], ["Al", 0.0973, 0.5777, 0.3606], ["N", 0.7949, 0.7934, 0.5853], ["Al", 0.8632, 0.9623, 0.1528], ["N", 0.6337, 0.9778, 0.4198], ["N", 0.1567, 0.9541, 0.4252], ["N", 0.0268, 0.5098, 0.2272], ["Al", 0.2589, 0.8988, 0.5509], ["Zr", 0.8934, 0.4388, 0.3354], ["N", 0.7151, 0.8966, 0.1585], ["Zr", 0.3572, 0.1305, 0.6544], ["O", 0.91, 0.9283, 0.4143], ["O", 0.1153, 0.703, 0.0623], ["O", 0.0384, 0.6172, 0.8532], ["O", 0.2576, 0.8362, 0.6925], ["Zr", 0.5065, 0.8245, 0.4393], ["Zr", 0.0322, 0.1017, 0.9585], ["O", 0.058, 0.463, 0.4548], ["O", 0.4741, 0.2835, 0.998], ["Al", 0.2625, 0.1755, 0.1292], ["O", 0.8021, 0.097, 0.2492], ["O", 0.3207, 0.7841, 0.4642], ["Al", 0.6301, 0.3077, 0.9936], ["Al", 0.1314, 0.2125, 0.7077], ["O", 0.111, 0.1649, 0.1031], ["O", 0.4652, 0.8625, 0.0392], ["Al", 0.3051, 0.4479, 0.6496], ["O", 0.707, 0.2789, 0.1251], ["N", 0.8407, 0.6417, 0.0574], ["Al", 0.4592, 0.381, 0.8505], ["Al", 0.0115, 0.3635, 0.564], ["O", 0.6522, 0.1631, 0.9243], ["O", 0.4216, 0.0268, 0.7815], ["O", 0.2596, 0.3302, 0.1519], ["Al", 0.8901, 0.65, 0.9043], ["O", 0.5697, 0.8733, 0.6191], ["Al", 0.0826, 0.5865, 0.7058], ["O", 0.5774, 0.4954, 0.4813], ["Al", 0.3552, 0.6285, 0.4575], ["O", 0.242, 0.6187, 0.3363], ["O", 0.4601, 0.268, 0.5284], ["N", 0.2415, 0.5813, 0.7165], ["N", 0.0207, 0.9161, 0.6712], ["Zr", 0.3431, 0.7243, 0.2284], ["Al", 0.5651, 0.0183, 0.5574], ["O", 0.8719, 0.3576, 0.5043], ["Al", 0.6902, 0.5895, 0.0907], ["O", 0.8395, 0.3122, 0.7968], ["O", 0.8375, 0.7644, 0.8156], ["O", 0.706, 0.5415, 0.246], ["Al", 0.5569, 0.273, 0.6499], ["Al", 0.7582, 0.0501, 0.9058], ["Al", 0.7213, 0.412, 0.4992], ["O", 0.4979, 0.7279, 0.8107], ["Al", 0.6251, 0.8516, 0.035], ["N", 0.3689, 0.6213, 0.0898], ["Al", 0.8486, 0.2109, 0.1286], ["Al", 0.918, 0.8011, 0.6862], ["O", 0.3264, 0.0856, 0.0199], ["O", 0.6664, 0.9191, 0.8986], ["O", 0.4438, 0.6645, 0.5948], ["O", 0.4851, 0.3859, 0.2783], ["N", 0.9897, 0.7018, 0.3691], ["O", 0.0779, 0.2358, 0.8495], ["O", 0.2589, 0.8735, 0.1475], ["N", 0.0006, 0.8777, 0.1796], ["O", 0.6775, 0.7594, 0.3925], ["N", 0.6865, 0.3581, 0.6423], ["O", 0.3043, 0.7327, 0.8925], ["O", 0.6035, 0.6962, 0.0197], ["O", 0.6235, 0.1311, 0.6392], ["Zr", 0.0717, 0.3539, 0.1391], ["Al", 0.8255, 0.2046, 0.369], ["N", 0.1108, 0.9457, 0.9252], ["Zr", 0.0173, 0.0339, 0.5415], ["Zr", 0.2171, 0.5862, 0.9347], ["Zr", 0.6613, 0.7783, 0.7399], ["O", 0.3404, 0.474, 0.494], ["O", 0.5221, 0.0599, 0.1144], ["Zr", 0.4008, 0.4395, 0.095], ["Zr", 0.634, 0.0249, 0.2427], ["O", 0.2514, 0.3022, 0.665], ["O", 0.0366, 0.4372, 0.6982], ["O", 0.8351, 0.0711, 0.7757], ["O", 0.5944, 0.4576, 0.0846], ["O", 0.8368, 0.516, 0.8547], ["O", 0.8405, 0.119, 0.497], ["O", 0.4626, 0.2409, 0.7757], ["O", 0.4554, 0.4464, 0.7018], ["O", 0.9324, 0.3039, 0.0273], ["Al", 0.3098, 0.0015, 0.3641], ["Al", 0.6377, 0.3843, 0.2304], ["O", 0.102, 0.4486, 0.9933], ["N", 0.9343, 0.2814, 0.2613], ["Zr", 0.9733, 0.6797, 0.1646], ["N", 0.3447, 0.4591, 0.9258], ["Al", 0.5436, 0.5505, 0.6304], ["O", 0.3167, 0.093, 0.2446], ["Al", 0.1274, 0.8619, 0.0637], ["Al", 0.3846, 0.9738, 0.1307], ["Al", 0.4453, 0.7209, 0.9668], ["Al", 0.7288, 0.4434, 0.7725], ["N", 0.393, 0.0068, 0.5128], ["N", 0.7153, 0.3273, 0.3596], ["O", 0.6165, 0.4025, 0.8706], ["O", 0.9826, 0.6665, 0.6229], ["O", 0.7868, 0.5585, 0.4576], ["Al", 0.6384, 0.6122, 0.3709], ["Zr", 0.9756, 0.3956, 0.8712], ["O", 0.6673, 0.5937, 0.7091], ["Al", 0.8835, 0.6771, 0.4998], ["Al", 0.032, 0.8638, 0.3442], ["Zr", 0.4773, 0.1069, 0.9232]]}, "structure_after_r2scan": {"lattice_angstrom": [[11.396, -0.034, 0.152], [-0.034, 11.436, 0.083], [0.152, 0.083, 11.378]], "sites_fractional": [["Al", 0.4571, 0.3917, 0.4331], ["Al", 0.1505, 0.9306, 0.7686], ["O", 0.434, 0.9099, 0.2861], ["Al", 0.7641, 0.8826, 0.4565], ["N", 0.8649, 0.0686, 0.0269], ["N", 0.1962, 0.0653, 0.6785], ["N", 0.4786, 0.6677, 0.3465], ["Al", 0.3502, 0.715, 0.7372], ["Zr", 0.8079, 0.203, 0.6535], ["N", 0.0144, 0.2107, 0.6029], ["Al", 0.0989, 0.578, 0.3571], ["N", 0.7974, 0.7921, 0.5863], ["Al", 0.8599, 0.9584, 0.1504], ["N", 0.6357, 0.978, 0.4209], ["N", 0.1587, 0.9569, 0.4249], ["N", 0.0268, 0.5086, 0.227], ["Al", 0.256, 0.9011, 0.5524], ["Zr", 0.8993, 0.429, 0.3409], ["N", 0.7123, 0.8907, 0.1581], ["Zr", 0.3575, 0.1293, 0.6551], ["O", 0.9118, 0.9294, 0.4155], ["O", 0.1163, 0.702, 0.0646], ["O", 0.0392, 0.625, 0.8525], ["O", 0.2589, 0.8367, 0.6944], ["Zr", 0.5057, 0.8247, 0.4462], ["Zr", 0.0368, 0.0984, 0.9623], ["O", 0.0614, 0.4599, 0.4513], ["O", 0.472, 0.2838, 0.0011], ["Al", 0.2646, 0.1769, 0.1285], ["O", 0.7939, 0.0933, 0.2452], ["O", 0.319, 0.7857, 0.4671], ["Al", 0.6285, 0.3094, 0.9958], ["Al", 0.1306, 0.2095, 0.705], ["O", 0.113, 0.1648, 0.1046], ["O", 0.4626, 0.852, 0.0484], ["Al", 0.304, 0.4472, 0.6536], ["O", 0.7058, 0.2802, 0.1263], ["N", 0.8418, 0.6398, 0.0586], ["Al", 0.4585, 0.3814, 0.8529], ["Al", 0.0138, 0.3657, 0.567], ["O", 0.654, 0.1674, 0.9237], ["O", 0.4249, 0.0268, 0.7803], ["O", 0.2578, 0.3304, 0.1536], ["Al", 0.8898, 0.6489, 0.9041], ["O", 0.572, 0.8748, 0.6221], ["Al", 0.0843, 0.5888, 0.7066], ["O", 0.577, 0.4978, 0.4808], ["Al", 0.3535, 0.631, 0.4581], ["O", 0.244, 0.6221, 0.3366], ["O", 0.4578, 0.2704, 0.5296], ["N", 0.2431, 0.5822, 0.7196], ["N", 0.0234, 0.9141, 0.6715], ["Zr", 0.3506, 0.7267, 0.2264], ["Al", 0.5647, 0.019, 0.5586], ["O", 0.8715, 0.3643, 0.5175], ["Al", 0.6889, 0.5899, 0.0894], ["O", 0.838, 0.3133, 0.7924], ["O", 0.8355, 0.7632, 0.8163], ["O", 0.6988, 0.5441, 0.2443], ["Al", 0.5528, 0.276, 0.6499], ["Al", 0.7578, 0.0528, 0.9024], ["Al", 0.7211, 0.417, 0.5002], ["O", 0.4976, 0.7252, 0.809], ["Al", 0.6232, 0.8502, 0.0338], ["N", 0.3713, 0.6188, 0.0926], ["Al", 0.8447, 0.2074, 0.1258], ["Al", 0.92, 0.7983, 0.6856], ["O", 0.3263, 0.0852, 0.0183], ["O", 0.6632, 0.9235, 0.8984], ["O", 0.4463, 0.6675, 0.5934], ["O", 0.4855, 0.3838, 0.2811], ["N", 0.9943, 0.7038, 0.3682], ["O", 0.0743, 0.2306, 0.847], ["O", 0.2569, 0.8745, 0.1527], ["N", 0.9989, 0.8781, 0.1786], ["O", 0.6769, 0.7603, 0.3982], ["N", 0.6824, 0.3608, 0.6432], ["O", 0.3046, 0.7328, 0.895], ["O", 0.6063, 0.6951, 0.0125], ["O", 0.6196, 0.1353, 0.635], ["Zr", 0.0712, 0.3525, 0.1367], ["Al", 0.818, 0.1975, 0.3622], ["N", 0.1125, 0.9442, 0.9271], ["Zr", 0.0169, 0.034, 0.5414], ["Zr", 0.2151, 0.5858, 0.9341], ["Zr", 0.664, 0.7775, 0.7395], ["O", 0.3396, 0.4774, 0.497], ["O", 0.5237, 0.0535, 0.1047], ["Zr", 0.4023, 0.4401, 0.0986], ["Zr", 0.6253, 0.0145, 0.2413], ["O", 0.2525, 0.3007, 0.6683], ["O", 0.0424, 0.4383, 0.6994], ["O", 0.8281, 0.0724, 0.7661], ["O", 0.5948, 0.4572, 0.0847], ["O", 0.8375, 0.515, 0.8543], ["O", 0.8416, 0.1216, 0.4938], ["O", 0.4598, 0.2418, 0.7788], ["O", 0.4541, 0.4462, 0.7021], ["O", 0.9321, 0.3001, 0.0266], ["Al", 0.3134, 0.0034, 0.3646], ["Al", 0.6395, 0.3861, 0.2329], ["O", 0.0994, 0.4457, 0.9873], ["N", 0.9332, 0.276, 0.2583], ["Zr", 0.9706, 0.6795, 0.1663], ["N", 0.3455, 0.4618, 0.9291], ["Al", 0.5436, 0.5525, 0.6309], ["O", 0.3202, 0.094, 0.2424], ["Al", 0.129, 0.8599, 0.0657], ["Al", 0.3832, 0.9737, 0.129], ["Al", 0.4458, 0.716, 0.966], ["Al", 0.7291, 0.4444, 0.7715], ["N", 0.3944, 0.007, 0.513], ["N", 0.7203, 0.3305, 0.3624], ["O", 0.6149, 0.4032, 0.8709], ["O", 0.9839, 0.6642, 0.6212], ["O", 0.789, 0.5605, 0.4522], ["Al", 0.6371, 0.6154, 0.3699], ["Zr", 0.9721, 0.3903, 0.8695], ["O", 0.6681, 0.5936, 0.7071], ["Al", 0.8859, 0.6764, 0.4983], ["Al", 0.0344, 0.8659, 0.3429], ["Zr", 0.4801, 0.1086, 0.9202]]}, "run_times": ["r²SCAN and HSE06 on the channel's crystal in our DFT code (4 atoms): 11 s on 16 vCPUs (Intel Xeon).", "melt, quench and vibrations of the glass with PET-MAD, 6 runs (122 atoms): 2,554 to 2,665 s each on 4 vCPUs (AMD EPYC).", "r²SCAN relaxation of the glass in our DFT code, 6 runs (122 atoms): 115 to 336 s each on 16 vCPUs (AMD EPYC, Intel Xeon).", "levels of the glass in our DFT code, once with HSE06 and twice with dielectric-dependent PBE0, 6 runs (122 atoms): 195 to 319 s each on 16 vCPUs (AMD EPYC, Intel Xeon).", "melt and quench of the insulator on the channel with PET-MAD, 10 runs (305 atoms): 1,423 to 2,037 s each on 16 vCPUs (AMD EPYC).", "r²SCAN relaxation of the stack in our DFT code, 10 runs (395 atoms): 333 to 900 s each on 16 vCPUs (AMD EPYC, Intel Xeon)."]}